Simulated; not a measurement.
{"formula": "KHg2F7", "space_group": "Cmmm", "property": "band gap", "method": {"name": "HSE06, without phonons or spin–orbit coupling", "program": "dft", "known_error": "In our tests HSE06 and r²SCAN disagreed on which magnets are half-metals, as on Co₂MnSi and Co₂FeSi, and we have no test of one spin's gap against measurement."}, "notes": ["HSE06 exaggerates a metal's splitting of the spins, and can make a half-metal of one that really has no such gap, or no moments.", "The calculation keeps the crystal's symmetry, so it could miss a gap that needs orbitals or charges to order, or atoms to pair.", "The remaining notes are on the crystal's structure and ground state.", "Without a U, r²SCAN can turn an insulating oxide or halide with moments into a metal.", "r²SCAN can give a metal moments that are too large, or that the real one lacks, and can choose the wrong order."], "caution": "Some of these results are doubtful; see the notes after them.", "structure": {"cell": {"a": 6.726, "b": 11.711, "c": 4.254}, "sites": [["K", "2a", 0, 0, 0], ["Hg", "4j", 0, 0.3146, 0.5], ["F", "2c", 0.5, 0, 0.5], ["F", "4i", 0, 0.3114, 0], ["F", "8q", 0.1848, 0.1437, 0.5]], "relaxed_in": "r²SCAN", "starting_structure": "a calculated one from the Alexandria database"}, "values": {"band_gap_eV": 0.0, "gap_of_one_spin_eV": 4.47, "sizes_of_the_largest_moments_within_atomic_spheres_μB": {"F": 0.33, "Hg": 0.31}}, "ground_state": {"method": "r²SCAN", "program": "dft", "energy_above_hull_meV_per_atom": 74, "band_gap_eV": 0.0, "band_gap_with_spin_orbit_eV": 0.0, "magnetic_order": "ferromagnetic", "kind_of_order_is_decided_in_this_method": false}, "notes_on_the_results": {"notes": ["It is a half-metal in HSE06: the majority spin has a gap of 4.47 eV, with the Fermi level about 0.5 eV above the gap's lower edge.", "In r²SCAN it isn't a half-metal.", "HSE06's run for the gap ends with other moments than the ground state's: the net moment per formula unit goes from 1.21 to 2.00 μB.", "The remaining notes are on the crystal's structure and ground state.", "The magnetic order is undecided, since the lowest states are too close to rank with confidence."]}, "run_times": {"this_property": ["HSE06 single point with band energies (10 atoms, 96 k-points, bands at 7 k-points, spin-polarised): 68 s on 16 vCPUs (Intel Xeon)."]}}